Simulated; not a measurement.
{"formula": "EuTe", "space_group": "Fm-3m", "property": "the elastic constants, and the bulk, shear and Young's moduli", "method": {"name": "small strains, starting from the crystal as relaxed in PBE+D3", "program": "our DFT code", "run_in": "PBE+D3", "as_run": ["Our DFT code strained the relaxed crystal, in PBE+D3."], "in_general": "The cell is strained slightly along each independent direction, its atoms are relaxed, and the elastic constants are read from the stresses, in the ground state's own method and magnetic order. The moduli are Hill's means for a dense polycrystal at 0 K. They say how a perfect crystal gives at first, and nothing of when it yields or breaks. Our DFT code, VASP or ABINIT gives the forces and stresses, and our own scripts fit the constants to them. Outside our DFT code they also relax the atoms, and they correct VASP's stress for its cutoff.", "caveats": ["The ground state's runs didn't search the filling of the open d or f shell, so a state of lower energy, perhaps with a gap, may have been missed."]}, "notes": ["Our DFT code strained the relaxed crystal, in PBE+D3."], "caution": "Some of these results are doubtful; see the notes after them.", "structure": {"cell": {"a": 6.421}, "sites": [["Eu", "4a", 0, 0, 0], ["Te", "4b", 0.5, 0.5, 0.5]], "relaxed_in": "PBE+D3", "starting_structure": "a measured one from the Crystallography Open Database"}, "values": {"bulk_modulus_in_GPa": 38, "shear_modulus_in_GPa": 26, "Young's_modulus_in_GPa": 63}, "notes_on_the_results": {"notes": ["Elastic constants in GPa (atoms relaxed under strains of about 2%): C₁₁ = 109, C₁₂ = 2.2, C₄₄ = 15.3.", "A polycrystal, by Hill's mean: bulk modulus 37.8 GPa, shear modulus 26.0 GPa, Young's modulus 63.4 GPa, Poisson's ratio 0.22. The crystal is so anisotropic that the mean is only a rough guide, since Reuss's and Voigt's bounds put the shear modulus between 21.4 and 30.6 GPa."]}, "run_times": {"this_calculation": ["Our DFT code, PBE+D3 relaxation in a fixed cell for the elastic constants, 2 runs (2 atoms, 18×18×18 k-mesh, spin-polarised, 1 step): 19 to 69 s each on 16 vCPUs (Intel Xeon).", "Our DFT code, PBE+D3 relaxation in a fixed cell for the elastic constants (2 atoms, 18×18×18 k-mesh, spin-polarised, 1 step): 15 s on 4 vCPUs (Intel Xeon).", "Together these used 24 vCPU-minutes."]}}